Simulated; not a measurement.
{"formula": "PbUO4", "space_group": "Pbcm", "property": "point defect", "of": {"defect": "interstitial H"}, "method": {"name": "DD-RSH-CAM supercell at one k-point, with the atoms held where r²SCAN left them after a search in PBEsol, and corrected for its size", "program": "VASP 6.6.1, with our DFT code for the band gap and the permittivities, and pydefect 0.10.1 for the correction"}, "notes": ["Charges from +1 to −1 were calculated, in a supercell of 48 atoms whose images lie 9.7 Å apart. There, at one mean-value k-point, away from Γ, VASP relaxed twelve defect structures with PBEsol, and then, with r²SCAN, the best at each charge that the defect held. A relaxation stops, often at its first step in the second functional, once it is predicted to gain under 4 meV more in the first or 8 meV in the second, and that gain is counted. One that runs out of steps may have up to 50 meV left. The size correction (after Kumagai and Oba) uses a static permittivity of 24 to 52 by axis.", "Only its likeliest places were calculated, so a lower one may have been missed. Only the nearest neighbours are listed, so longer bonds may be left out.", "The remaining notes are on the crystal's structure and ground state.", "Where empty 5f levels set the gap, that in r²SCAN can be far narrower than a hybrid functional's, and we haven't tested it against measurement.", "With spin–orbit coupling a gap in r²SCAN is usually too narrow, so it needn't be nearer the real one than the gap without."], "caution": "Some of these results are doubtful; see the notes after them.", "structure": {"cell": {"a": 5.586, "b": 7.98, "c": 8.248}, "sites": [["Pb", "4d", 0.4947, 0.2049, 0.25], ["U", "4a", 0, 0, 0], ["O", "4c", 0.8425, 0.25, 0], ["O", "4d", 0.1357, 0.0395, 0.25], ["O", "8e", 0.2963, 0.0863, 0.5782]], "relaxed_in": "r²SCAN", "starting_structure": "a calculated one from the Materials Project"}, "values": {"host_band_gap_eV": 4.11, "stable_charges": [1, 0], "transition_levels": [{"charges": "+1/0", "above_valence_band_eV": 1.72, "below_conduction_band_eV": 2.39}]}, "ground_state": {"method": "r²SCAN", "program": "our DFT code", "energy_above_hull_meV_per_atom": 0, "magnetic_order": "none"}, "notes_on_the_results": {"notes": ["VASP then ran DD-RSH-CAM on three of the defect's structures and on the perfect cell, with the atoms held. Those are the states that were stable in r²SCAN or might become so, and the hybrid hasn't tested any other charge. The valence-band top is the perfect cell's highest level, moved by r²SCAN's step from its k-point to the true top, and the gap of 4.1 eV is DD-RSH-CAM's by our DFT code. These values leave out spin–orbit coupling, which narrows the ground state's gap by 0.31 eV. DD-RSH-CAM's share of exact exchange falls from 100% at short range to 18% at long range, which is the inverse of the crystal's electronic permittivity, and is half way between at 0.4 Å. Where a band edge is made of f levels, DD-RSH-CAM's gap can be far too wide. In our tests of CeO₂ and ThO₂, whose f shells are empty, it is 5.0 and 7.3 eV, where HSE06 gives 3.6 and 6.1.", "As the Fermi level rises through the gap, the defect's charge goes from +1 to 0. (+1/0) lies 1.72 eV above the valence-band top and 2.39 eV below the conduction-band bottom. No negative state was found to be stable in the gap.", "Counting from the valence-band top, the study from r²SCAN's energies, in HSE06's gap of 3.1 eV, has (+1/0) at 1.75 eV. That puts (+1/0) 1.39 eV below HSE06's conduction-band bottom.", "At a charge of +1, it has 1 O at 1.03 Å. At a charge of 0, with one unpaired electron and 87% of the atoms' spin on one U, it has 1 O at 1.01 Å.", "At a charge of 0, DD-RSH-CAM leaves a force of 1.2 eV/Å, net of any in the perfect cell, on an atom, so that state might gain up to some tenths of an eV by relaxing.", "Much of the conduction-band bottom lies on U, whose 5f levels r²SCAN misplaces, so the defect's levels are less sure than usual."], "on_the_method": {"known_error": "This sort of defect wasn't checked systematically, but donors' levels deeper than 0.1 eV were 0.4 eV from measured ones on average, and anion vacancies' 0.2 eV."}}, "run_times": {"this_property": ["Our DFT code, r²SCAN DFPT permittivity and Born charges with their ground state (24 atoms, 48 k-points, 192-point k-mesh for the field's response in a reduced basis): 4.2 min on 16 vCPUs (AMD EPYC).", "Our DFT code, RPA@r²SCAN dielectric matrix at one q-point with its ground state (24 atoms, 2 k-points, 1,534 empty bands, 150 eV screening cutoff): 88 s on 16 vCPUs (Intel Xeon).", "Our DFT code, DD-RSH-CAM single point (24 atoms, 36 k-points): 2.5 min on 16 vCPUs (AMD EPYC).", "Our DFT code, r²SCAN single point (24 atoms, 24 k-points): 27 s on 4 vCPUs (AMD EPYC).", "Our DFT code, HSE06 single point (24 atoms, 36 k-points): 97 s on 16 vCPUs (AMD EPYC).", "Our DFT code, r²SCAN single point with band energies (24 atoms, 54 k-points, bands at 4 k-points): 12 s on 4 vCPUs (AMD EPYC).", "Our DFT code, r²SCAN DFPT Γ-point phonons, permittivity and Born charges with their ground state (24 atoms, 48 k-points, 192-point k-mesh for the field's response in a reduced basis): 17 min on 16 vCPUs (AMD EPYC).", "pydefect, finite-size charge corrections, 14 runs: 2 to 3 s each on 4 vCPUs, summing to 34 s.", "Its runs, timed or not, include those on the perfect crystal, and the semilocal search for the defect's structures."]}}